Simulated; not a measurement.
{"formula": "Sr6RhPd", "space_group": "Amm2", "property": "plasma frequency and Fermi velocity", "method": {"name": "r²SCAN+rVV10", "program": "The DFT code and BoltzTraP2 26.3.1", "known_error": "In our tests on 28 metals, its plasma frequencies missed the measured ones by 13% in the median and were mostly too high, most of all in the magnets Fe and FeSn, at 1.7 and 2.6 times the measured."}, "notes": ["BoltzTraP2 interpolated the bands from 810 irreducible k-points. The sums over the Fermi surface are at 300 K, without spin–orbit coupling. The plasma frequency is Drude's, unscreened. All electrons are taken to have one mean free path λ, which isn't calculated. Correlations that make electrons heavier are left out."], "values": {"plasma_frequency_eV": 2.37, "rms_fermi_velocity_1e5_m_per_s": 3.74, "resistivity_times_mean_free_path_1e-16_ohm_m2": 34.2, "lowest_plasma_frequency_eV": 1.99, "highest_plasma_frequency_eV": 2.59, "resistivity_times_mean_free_path_along_best_axis_1e-16_ohm_m2": 28.8, "resistivity_times_mean_free_path_along_worst_axis_1e-16_ohm_m2": 46.8}, "structure": {"cell": {"a": 10.215, "b": 4.262, "c": 13.826}, "sites": [["Sr", "2a", 0, 0, 0], ["Sr", "2b", 0.5, 0, 0.1754], ["Sr", "4c", 0.1727, 0, 0.7406], ["Sr", "4c", 0.316, 0, 0.4413], ["Rh", "2a", 0, 0, 0.3482], ["Pd", "2b", 0.5, 0, 0.8357]], "relaxed_in": "r²SCAN+rVV10", "starting_structure": "a calculated one from the Open Quantum Materials Database"}, "ground_state": {"method": "r²SCAN+rVV10", "program": "dft", "energy_above_hull_meV_per_atom": 17, "magnetic_order": "none"}, "notes_on_the_results": {"notes": ["The plasma frequency is 2.59 eV along b, 2.49 along c and 1.99 along a, with a root mean square of 2.37. On their own k-mesh, these sums have 0.58 states per eV and atom at the Fermi level.", "The resistivity times λ is 28.8 × 10⁻¹⁶ Ω m² along b, 31.5 along c and 46.8 along a, with a harmonic mean of 34.2."]}, "run_times": {"this_property": ["r²SCAN+rVV10 single point with band energies, 7 runs (8 atoms, 162 k-points): from 12 s (bands at 66 k-points) to 33 s (bands at 810 k-points) on 16 vCPUs (AMD EPYC), summing to 2.7 min.", "BoltzTraP2, band interpolation and Boltzmann transport, 4 runs (8 atoms, 5 bands): from 3 s (66 irreducible k-points) to 5 s (810 irreducible k-points) on 4 vCPUs (AMD EPYC), summing to 15 s.", "Together these used 44 vCPU-minutes."]}}